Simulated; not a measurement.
{"formula": "C18H28N2O2", "space_group": "P-1", "property": "spin–orbit splittings at the band edges", "method": {"name": "r²SCAN with spin–orbit coupling", "program": "dft", "known_error": "In our tests on 11 semiconductors with no atom heavier than tellurium, r²SCAN's split-off energies were typically 5% under the measured ones (in Carrier and Wei, arXiv:cond-mat/0403409), while its gaps are usually too narrow, and its spin splittings have had only one test against measurement (Sakano et al., arXiv:1205.3005)."}, "notes": ["The bands, and so the gap, were made self-consistent with spin–orbit coupling, with no atom moved.", "The crystal has an inversion, which with time reversal keeps every level twofold, so no band's spins are split.", "Coordinates of k are in the reciprocal axes of the conventional cell.", "The remaining notes are on the crystal's structure and ground state.", "In a crystal of molecules, the gap in r²SCAN+rVV10 was typically 35 to 45% narrower than by G₀W₀ in our tests."], "values": {"r²SCAN_gap_without_the_coupling_eV": 3.44, "r²SCAN_gap_with_the_coupling_eV": 3.44, "valence_top_at": "zone-boundary point k = (0, 0.5, 0)", "conduction_bottom_at": "zone-boundary point k = (0.5, 0.5, 0)", "valence_spin_splitting_meV": 0, "valence_spin_splitting_coefficient_α_eV_Å": 0, "conduction_spin_splitting_meV": 0, "conduction_spin_splitting_coefficient_α_eV_Å": 0}, "structure": {"cell": {"a": 6.072, "b": 8.109, "c": 8.548, "alpha": 70.68, "beta": 81.69, "gamma": 80.09}, "sites": [["C", "2i", -0.0029, 0.1992, 0.1028], ["C", "2i", 0.0392, 0.1687, 0.2819], ["C", "2i", 0.2156, 0.1691, 0.9972], ["C", "2i", 0.24, 0.2461, 0.4658], ["C", "2i", 0.333, 0.5549, 0.3902], ["C", "2i", 0.3824, 0.2821, 0.0124], ["C", "2i", 0.3776, 0.376, 0.4819], ["C", "2i", 0.4153, 0.2459, 0.1938], ["C", "2i", 0.4548, 0.6761, 0.4098], ["H", "2i", 0.0831, 0.6653, 0.9502], ["H", "2i", 0.1162, 0.7999, 0.6449], ["H", "2i", 0.1009, 0.0279, 0.3401], ["H", "2i", 0.1205, 0.888, 0.8986], ["H", "2i", 0.0751, 0.2597, 0.5352], ["H", "2i", 0.1408, 0.5049, 0.2607], ["H", "2i", 0.1836, 0.1992, 0.8674], ["H", "2i", 0.2866, 0.0295, 0.0419], ["H", "2i", 0.3214, 0.1102, 0.5213], ["H", "2i", 0.3187, 0.4219, 0.9582], ["H", "2i", 0.419, 0.8138, 0.3365], ["H", "2i", 0.4917, 0.1074, 0.2468], ["H", "2i", 0.4696, 0.6707, 0.7932], ["H", "2i", 0.4553, 0.7409, 0.0561], ["O", "2i", 0.1723, 0.6129, 0.2812], ["N", "2i", 0.2025, 0.2779, 0.2916]], "relaxed_in": "r²SCAN+rVV10", "starting_structure": "a measured one from the Crystallography Open Database"}, "ground_state": {"method": "r²SCAN+rVV10", "program": "dft", "energy_above_hull_meV_per_atom": 120, "magnetic_order": "none"}, "notes_on_the_results": {"notes": ["Without the coupling, neither edge is a threefold level that lies clear of the other bands, so no split-off energy is given.", "The remaining notes are on the crystal's structure and ground state.", "Its volume ends 8% smaller than in the measured structure from which it began. The calculation leaves out thermal and zero-point expansion."]}, "run_times": {"this_property": ["r²SCAN single point, 2 runs (50 atoms): 6 s (24 k-points) and 9 s (96 k-points) on 16 vCPUs (AMD EPYC).", "r²SCAN single point with band energies, 3 runs (50 atoms, 24 k-points): from 12 s (bands at 45 k-points) to 13 s (bands at 125 k-points) on 16 vCPUs (AMD EPYC), summing to 37 s.", "r²SCAN+SOC single point with band energies (50 atoms, 24 k-points, with a search for the band edges over many further k-points): 21 s on 16 vCPUs (AMD EPYC).", "Together these used 19 vCPU-minutes."]}}